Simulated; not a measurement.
{"formula": "HfRu6Al5", "space_group": "Immm", "property": "Bader charges", "method": {"name": "r²SCAN, with Bader's analysis of the density", "program": "our DFT code", "known_error": "In our tests on over 100 crystals, our DFT code's and VASP's mean charges of an element differed by 0.01 e in the median, and by about 0.3 e at most, in perchlorates, where our DFT code's match a calculation with all the electrons."}, "notes": ["Sites are numbered by element in the order of the structure's list, and are given only where an element's atoms differ by 0.05 e or more.", "A Bader charge is not an oxidation state: in a salt it's usually smaller, and in an alloy it also counts how the atoms share the space.", "Our own script averages the atoms' charges, and gives any maximum of the density on a bond between two like atoms of a non-metal or metalloid to those atoms.", "Electrons between the atoms, as in an electride, count as an atom's unless the density has a maximum there.", "The values leave out spin–orbit coupling."], "structure": {"cell": {"a": 4.291, "b": 6.062, "c": 12.826}, "sites": [["Hf", "2a", 0, 0, 0], ["Ru", "4h", 0, 0.237, 0.5], ["Ru", "8l", 0, 0.2566, 0.1708], ["Al", "2d", 0.5, 0, 0.5], ["Al", "4i", 0, 0, 0.3312], ["Al", "4j", 0.5, 0, 0.1644]], "relaxed_in": "r²SCAN", "starting_structure": "a calculated one from the Alexandria database"}, "values": {"mean_charges_e": {"Hf": 1.62, "Ru": -1.9, "Al": 1.96}, "charges_of_unlike_sites_e": {"Al1": 1.95, "Al2": 1.99, "Al3": 1.93}, "mean_basin_volumes_Å3": {"Hf": 11.5, "Ru": 21.3, "Al": 5.5}}, "ground_state": {"method": "r²SCAN", "program": "our DFT code", "energy_above_hull_meV_per_atom": 0, "magnetic_order": "none"}, "run_times": {"this_property": ["Our DFT code, r²SCAN single point with Bader charges (12 atoms, 540 k-points): 39 s on 4 vCPUs (AMD EPYC)."]}}